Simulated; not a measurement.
{"formula": "Mn3Al2Si3O12", "space_group": "Ia-3d", "property": "the elastic constants, and the bulk, shear and Young's moduli", "method": {"name": "small strains, starting from the crystal as relaxed in revPBE+D3", "program": "our DFT code", "run_in": "revPBE+D3", "as_run": ["Our DFT code strained the relaxed crystal, in revPBE+D3."], "in_general": "The cell is strained slightly along each independent direction, its atoms are relaxed, and the elastic constants are read from the stresses, in the ground state's own method and magnetic order. The moduli are Hill's means for a dense polycrystal at 0 K. They say how a perfect crystal gives at first, and nothing of when it yields or breaks. Our DFT code, VASP or ABINIT gives the forces and stresses, and our own scripts fit the constants to them. Outside our DFT code they also relax the atoms, and they correct VASP's stress for its cutoff."}, "notes": ["Our DFT code strained the relaxed crystal, in revPBE+D3."], "caution": "Some of these results are doubtful; see the notes after them.", "values": {"bulk_modulus_in_GPa": 166, "shear_modulus_in_GPa": 86, "Young's_modulus_in_GPa": 220}, "structure": {"cell": {"a": 11.631}, "sites": [["Mn", "24c", 0.125, 0, 0.25], ["Al", "16a", 0, 0, 0], ["Si", "24d", 0.375, 0, 0.25], ["O", "96h", 0.0348, 0.0488, 0.6521]], "relaxed_in": "revPBE+D3", "starting_structure": "a measured one from the Crystallography Open Database"}, "notes_on_the_results": {"notes": ["Elastic constants in GPa (atoms relaxed under strains of about 1%, averaged over magnetic domains): C₁₁ = 285, C₁₂ = 106, C₄₄ = 83.7.", "A polycrystal, by Hill's mean: bulk modulus 166 GPa, shear modulus 86.0 GPa, Young's modulus 220 GPa, Poisson's ratio 0.28."], "on_the_method": {"caveats": ["D3's coefficients change steeply with this crystal's size, which may have given it a false cell, energy, modulus or magnetic order."]}}, "run_times": {"this_calculation": ["Our DFT code, revPBE+D3 relaxation in a fixed cell for the elastic constants, 5 runs (80 atoms, 3×3×3 k-mesh, spin-polarised): from 64 s (4 steps) to 4.1 min (5 steps) on 16 vCPUs (AMD EPYC), summing to 13 min."]}}